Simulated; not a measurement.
{"formula": "Cs8Ta6O19", "space_group": "I4/m", "property": "band gap under pressure", "method": {"name": "r²SCAN, from cells of slightly less and more volume with the shape and atoms relaxed, at 0 K", "program": "dft", "known_error": "In our tests of r²SCAN on nine mostly stiff crystals without moments, the gap's dE/d ln V was on average 1.0 eV from the measured one and its dE/dP 7 meV per GPa, though a soft crystal's error per GPa can be many times that."}, "notes": ["The slopes leave out spin–orbit coupling, which can change them.", "The remaining notes are on the crystal's structure and ground state.", "In a wide-gap oxide of Ti, V, Nb, Ta, Mo or W, the gap in r²SCAN is typically 0 to 15% below the measured edge of absorption, by our tests."], "caution": "Some of these results are doubtful; see the notes after them.", "structure": {"cell": {"a": 9.955, "c": 14.011}, "sites": [["Cs", "16i", 0.0819, 0.2842, 0.3511], ["Ta", "4e", 0, 0, 0.167], ["Ta", "8h", 0.108, 0.2125, 0], ["O", "2a", 0, 0, 0], ["O", "4e", 0, 0, 0.2966], ["O", "8h", 0.0826, 0.7377, 0], ["O", "8h", 0.2039, 0.3671, 0], ["O", "16i", 0.0913, 0.1745, 0.1395]], "relaxed_in": "r²SCAN", "starting_structure": "a measured one from the Crystallography Open Database"}, "values": {"gap_slope_with_pressure_meV_per_GPa": 257, "gap_slope_with_log_volume_eV": -6.5, "least_direct_gap_slope_with_log_volume_eV": null, "hydrostatic_bulk_modulus_GPa": 25.3}, "ground_state": {"method": "r²SCAN", "program": "dft", "energy_above_hull_meV_per_atom": 0, "band_gap_eV": 4.19, "band_gap_with_spin_orbit_eV": 4.19, "magnetic_order": "none"}, "notes_on_the_results": {"notes": ["With 2% less and more volume (steps of 0.02 in ln V), and the shape and atoms relaxed, the pressure changes by +0.52 and −0.50 GPa, which is a bulk modulus of 25.3 GPa. Each 1% of volume changes a by 0.52% and c by −0.05%.", "The r²SCAN gap changes by +135 meV when squeezed and by −125 meV when stretched, so dE/d ln V is −6.50 eV and dE/dP is 256.6 meV per GPa.", "The least direct gap changes by +140 meV when squeezed and by −126 meV when stretched. Those make no single slope. The squeezed side alone gives a dE/d ln V of −7.01 eV and the stretched side −6.32, and neither counts as a result."]}, "run_times": {"this_property": ["r²SCAN relaxation in a fixed cell, 5 runs (33 atoms, 4×4×4 k-mesh): from 21 s (2 steps) to 40 s (6 steps) on 16 vCPUs (AMD EPYC), summing to 2.5 min.", "r²SCAN single point with band energies, 3 runs (33 atoms, 16 k-points, bands at 29 k-points): 15 to 17 s each on 16 vCPUs (AMD EPYC), summing to 49 s.", "Together these used 53 vCPU-minutes."]}}